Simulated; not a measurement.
{"formula": "Mn2CrSe4", "space_group": "P-1", "property": "altermagnetism and spin splitting", "method": {"name": "r²SCAN", "program": "dft", "known_error": "Its classing of a given order agreed with a second analysis for all 137 antiferromagnets in our tests, so it is as sure as the calculated order and structure."}, "notes": ["These values belong to the calculated collinear order, which may well not be the real one, and another order would have others.", "In the calculated order, spins are opposed in all of the Cr–Mn pairs at 3.19 Å and in none of the Mn–Mn pairs at 3.37 Å. The real crystal's pattern can be another.", "The remaining notes are on the crystal's structure and ground state.", "Without a U, r²SCAN can turn an insulating sulfide or selenide with moments into a metal, as r²SCAN did GaV₄S₈ in our tests, though most such metals had no gap in HSE06 either.", "r²SCAN can give a metal moments that are too large, or that the real one lacks, and can choose the wrong order."], "caution": "The crystal's structure or ground state is in some doubt; see the notes after the results.", "values": {"is_altermagnet": false, "largest_spin_moment_within_a_sphere_μB": 3.99}, "structure": {"cell": {"a": 3.763, "b": 6.455, "c": 6.724, "alpha": 63.99, "beta": 74.96, "gamma": 86.47}, "sites": [["Mn", "2i", 0.2938, 0.302, 0.46], ["Cr", "1a", 0, 0, 0], ["Se", "2i", 0.1045, 0.4341, 0.776], ["Se", "2i", 0.3794, 0.0244, 0.263]], "relaxed_in": "r²SCAN", "starting_structure": "a calculated one from the Alexandria database"}, "ground_state": {"method": "r²SCAN", "program": "dft", "energy_above_hull_meV_per_atom": 58, "magnetic_order": "antiferromagnetic", "kind_of_order_is_decided_in_this_method": false}, "notes_on_the_results": {"notes": ["It isn't an altermagnet, since a translation takes one spin's atoms to the other's, which makes the two spins' bands the same at every k-point. None of the orders that were searched is one.", "The remaining notes are on the crystal's structure and ground state.", "The crystal's relaxation began in space group C2/m with 7 atoms in the primitive cell, and didn't keep that symmetry.", "Another structure of this formula, one built by analogy with a form of Mn₂CrO₄, in space group Imma, lies 38 meV per atom below the crystal.", "The magnetic order is undecided, since the lowest states are too close to rank with confidence.", "Against the structure on which the magnetic orders were first compared, the lowest one's relaxation strains the crystal by up to 4.4% and shifts atoms by up to 0.11 Å."]}}